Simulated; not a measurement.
{"formula": "Ti2VPtC", "space_group": "P4/mmm", "property": "plasma frequency and Fermi velocity", "method": {"name": "r²SCAN", "program": "The DFT code and BoltzTraP2 26.3.1", "known_error": "In our tests on 28 metals, its plasma frequencies missed the measured ones by 13% in the median and were mostly too high, most of all in the magnets Fe and FeSn, at 1.7 and 2.6 times the measured."}, "notes": ["BoltzTraP2 interpolated the bands from 936 irreducible k-points. The sums over the Fermi surface are at 300 K, without spin–orbit coupling. The plasma frequency is Drude's, unscreened. All electrons are taken to have one mean free path λ, which isn't calculated. Correlations that make electrons heavier are left out.", "These are the figures of the magnetic order that is given, and can change much with that order.", "The remaining notes are on the crystal's structure and ground state.", "r²SCAN can give a metal moments that are too large, or that the real one lacks, and can choose the wrong order."], "values": {"plasma_frequency_eV": 3.48, "rms_fermi_velocity_1e5_m_per_s": 3.56, "resistivity_times_mean_free_path_1e-16_ohm_m2": 15.9, "lowest_plasma_frequency_eV": 2.78, "highest_plasma_frequency_eV": 4.57, "resistivity_times_mean_free_path_along_best_axis_1e-16_ohm_m2": 9.74, "resistivity_times_mean_free_path_along_worst_axis_1e-16_ohm_m2": 23.2}, "structure": {"cell": {"a": 4.163, "c": 3.925}, "sites": [["Ti", "2e", 0, 0.5, 0.5], ["V", "1a", 0, 0, 0], ["Pt", "1c", 0.5, 0.5, 0], ["C", "1b", 0, 0, 0.5]], "relaxed_in": "r²SCAN", "starting_structure": "a calculated one from the Alexandria database"}, "ground_state": {"method": "r²SCAN", "program": "dft", "energy_above_hull_meV_per_atom": 70, "magnetic_order": "antiferromagnetic"}, "notes_on_the_results": {"notes": ["The plasma frequency is 2.78 eV in the ab plane and 4.57 along c, with a root mean square of 3.48. On their own k-mesh, these sums have 0.50 states per eV and atom at the Fermi level.", "The resistivity times λ is 23.2 × 10⁻¹⁶ Ω m² in the ab plane and 9.74 along c, with a harmonic mean of 15.9."]}, "run_times": {"this_property": ["r²SCAN single point with band energies, 8 runs (10 atoms, 9×9×9 k-mesh, spin-polarised): from 12 s (bands at 59 k-points) to 40 s (bands at 468 k-points) on 16 vCPUs, summing to 3.3 min.", "BoltzTraP2, band interpolation and Boltzmann transport, 4 runs (10 atoms, 14 bands): from 6 s (59 irreducible k-points) to 9 s (936 irreducible k-points) on 4 vCPUs (AMD EPYC), summing to 28 s.", "Together these used 55 vCPU-minutes."]}}